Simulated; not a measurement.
{"series": "Crystals of Mo2 with 8 ligands bound by 1 Cl, 2 ligands bound by 1 Cl to 2 metal atoms", "what_changes": "the ligands, or the crystal's form", "about": "These values are gathered from the members' own records, and the series may have further members that aren't given here. A pair of members is compared in the methods that have both. The methods disagree on it if two put it in opposite orders, each by more than any stated margin, and it's otherwise too close to tell if one is within that margin. Signs are counted likewise. A percentage is null where the mean size is within the margin. Agreement between methods doesn't show that they're right.", "quantities": [{"quantity": "the static energy of sublimation, in kJ/mol", "methods_and_checks": ["Plane-wave PAW DFT in VASP 6.6.1, at 520 eV, without spin–orbit coupling. rev-vdW-DF2 relaxed the crystal, with its cell and in its starting symmetry unless a mode at Γ proved clearly unstable, and the free molecule. r²SCAN-D4, r²SCAN+rVV10 and, in all but the dearest crystals, PBE0-D4 are single points on those structures. The compound is taken to stay this crystal and to evaporate whole: melting, other crystal forms, the loss of a ligand and decomposition weren't calculated, so a value doesn't show that it can be sublimed. In a check against measurements, rev-vdW-DF2 met our marks for enthalpies and temperatures, but missed our mark for changes between like compounds. They're mostly halides, carbonyls, cyclopentadienyls and β-diketonates, with no amide or alkoxide. Some vibrations, single points and gases' shapes were redone after its first scores. On 69 measured crystals the enthalpy's mean error was 13% in rev-vdW-DF2, 13% in r²SCAN-D4, 19% in r²SCAN+rVV10 and 11% in PBE0-D4, with biases of +8%, +3%, +17% and +3%. Part of that is the measurements', as two of one compound differ by 13% on average, in the 39 that have several. In rev-vdW-DF2 the change between 92 like pairs was off by 14 kJ/mol (81% of its mean size), with the right sign in 40 of the 53 changes of 10 kJ/mol or more. On 29, the kelvins at which a measured pressure is reached were off by 8%, 12%, 8% and 12%, in that order of methods, and the pressures by a mean 1.0, 1.6, 1.0 and 1.7 powers of ten. For the 16 metal-organics, hypothetical packings included, log10 of the calculated pressure over the measured one averaged +1.2, +1.9, +0.1 and +2.4, and 9 M(acac)3's entropies of sublimation were 12 to 20% too high, which r²SCAN+rVV10's high enthalpies offset. Hypothetical packings were off by 24% in 25 enthalpies and 15% in 6 temperatures, in rev-vdW-DF2. The worst temperature, ZrBr4's, was off by -44%."], "members": [{"member": "Mo2Cl10 in C2/m, COD 2310943", "note": "One k-point may be too few for the crystal's vibrations (its gap is 0.0 eV, and their cell has forces of up to 0.10 eV/Å), so the entropy and its lowest modes are less sure. The crystal has partly filled levels in rev-vdW-DF2, so its electronic state is unsure. A second DFT program, our DFT code, repeated 44 early crystals' static energies on the same structures. It differed by a mean 1.5% in r²SCAN+rVV10, but was always lower in rev-vdW-DF2: by 4 to 7% for compounds with carbon, and by up to 18% for halides.", "rev-vdW-DF2": 140.7, "r²SCAN-D4": 110.7, "r²SCAN+rVV10": 132.2, "PBE0-D4": 118.6}, {"member": "Mo2Cl10 in P-1, COD 2101942", "note": "One k-point may be too few for the crystal's vibrations (its gap is 0.0 eV, and their cell has forces of up to 0.07 eV/Å), so the entropy and its lowest modes are less sure. The crystal has partly filled levels in rev-vdW-DF2, so its electronic state is unsure. A second DFT program, our DFT code, repeated 44 early crystals' static energies on the same structures. It differed by a mean 1.5% in r²SCAN+rVV10, but was always lower in rev-vdW-DF2: by 4 to 7% for compounds with carbon, and by up to 18% for halides.", "rev-vdW-DF2": 143.1, "r²SCAN-D4": 111.6, "r²SCAN+rVV10": 133.6, "PBE0-D4": 118.5}, {"member": "Mo2Cl10 in P2_1/c, COD 2101944", "note": "One k-point may be too few for the crystal's vibrations (its gap is 0.0 eV, and their cell has forces of up to 0.06 eV/Å), so the entropy and its lowest modes are less sure. The crystal has partly filled levels in rev-vdW-DF2, so its electronic state is unsure. A second DFT program, our DFT code, repeated 44 early crystals' static energies on the same structures. It differed by a mean 1.5% in r²SCAN+rVV10, but was always lower in rev-vdW-DF2: by 4 to 7% for compounds with carbon, and by up to 18% for halides.", "rev-vdW-DF2": 139.1, "r²SCAN-D4": 108.4, "r²SCAN+rVV10": 129.8, "PBE0-D4": 116.9}, {"member": "Mo2Cl10 in Pnma, COD 2101943", "note": "One k-point may be too few for the crystal's vibrations (its gap is 0.0 eV, and their cell has forces of up to 0.04 eV/Å), so the entropy and its lowest modes are less sure. The crystal has partly filled levels in rev-vdW-DF2, so its electronic state is unsure. A second DFT program, our DFT code, repeated 44 early crystals' static energies on the same structures. It differed by a mean 1.5% in r²SCAN+rVV10, but was always lower in rev-vdW-DF2: by 4 to 7% for compounds with carbon, and by up to 18% for halides.", "rev-vdW-DF2": 139.8, "r²SCAN-D4": 110.9, "r²SCAN+rVV10": 132.2, "PBE0-D4": 119.0}], "agreement": {"margin": 2.0, "all methods": {"on_each_member's_sign": {"agree": 4, "disagree": 0}, "on_each_pair's_order": {"agree": 0, "disagree": 0, "too_close_to_tell": 6}}, "r²SCAN-D4 against rev-vdW-DF2": {"on_each_member's_sign": {"agree": 4, "disagree": 0}, "on_each_pair's_order": {"agree": 1, "disagree": 0, "too_close_to_tell": 5}, "mean_difference": -30.3, "mean_absolute_difference_as_percent_of_the_mean_size": 21.5, "mean_absolute_difference_in_changes_between_members_as_percent_of_their_mean_size": 65.9}, "r²SCAN+rVV10 against rev-vdW-DF2": {"on_each_member's_sign": {"agree": 4, "disagree": 0}, "on_each_pair's_order": {"agree": 1, "disagree": 0, "too_close_to_tell": 5}, "mean_difference": -8.73, "mean_absolute_difference_as_percent_of_the_mean_size": 6.2, "mean_absolute_difference_in_changes_between_members_as_percent_of_their_mean_size": 50.4}, "PBE0-D4 against rev-vdW-DF2": {"on_each_member's_sign": {"agree": 4, "disagree": 0}, "on_each_pair's_order": {"agree": 0, "disagree": 0, "too_close_to_tell": 6}, "mean_difference": -22.4, "mean_absolute_difference_as_percent_of_the_mean_size": 15.9, "mean_absolute_difference_in_changes_between_members_as_percent_of_their_mean_size": 89.1}}}, {"quantity": "the temperature at which the crystal's vapour pressure is 133 Pa, in K", "methods_and_checks": ["Plane-wave PAW DFT in VASP 6.6.1, at 520 eV, without spin–orbit coupling. rev-vdW-DF2 relaxed the crystal, with its cell and in its starting symmetry unless a mode at Γ proved clearly unstable, and the free molecule. r²SCAN-D4, r²SCAN+rVV10 and, in all but the dearest crystals, PBE0-D4 are single points on those structures. The compound is taken to stay this crystal and to evaporate whole: melting, other crystal forms, the loss of a ligand and decomposition weren't calculated, so a value doesn't show that it can be sublimed. Every method shares rev-vdW-DF2's harmonic vibrations. The crystal has no thermal expansion or disorder, which overstates the entropy of sublimation and the pressure. The gas is ideal, with one conformer and any mirror image. Above its melting point the real pressure is the liquid's, which is lower. In a check against measurements, rev-vdW-DF2 met our marks for enthalpies and temperatures, but missed our mark for changes between like compounds. They're mostly halides, carbonyls, cyclopentadienyls and β-diketonates, with no amide or alkoxide. Some vibrations, single points and gases' shapes were redone after its first scores. On 69 measured crystals the enthalpy's mean error was 13% in rev-vdW-DF2, 13% in r²SCAN-D4, 19% in r²SCAN+rVV10 and 11% in PBE0-D4, with biases of +8%, +3%, +17% and +3%. Part of that is the measurements', as two of one compound differ by 13% on average, in the 39 that have several. In rev-vdW-DF2 the change between 92 like pairs was off by 14 kJ/mol (81% of its mean size), with the right sign in 40 of the 53 changes of 10 kJ/mol or more. On 29, the kelvins at which a measured pressure is reached were off by 8%, 12%, 8% and 12%, in that order of methods, and the pressures by a mean 1.0, 1.6, 1.0 and 1.7 powers of ten. For the 16 metal-organics, hypothetical packings included, log10 of the calculated pressure over the measured one averaged +1.2, +1.9, +0.1 and +2.4, and 9 M(acac)3's entropies of sublimation were 12 to 20% too high, which r²SCAN+rVV10's high enthalpies offset. Hypothetical packings were off by 24% in 25 enthalpies and 15% in 6 temperatures, in rev-vdW-DF2. The worst temperature, ZrBr4's, was off by -44%."], "members": [{"member": "Mo2Cl10 in C2/m, COD 2310943", "note": "One k-point may be too few for the crystal's vibrations (its gap is 0.0 eV, and their cell has forces of up to 0.10 eV/Å), so the entropy and its lowest modes are less sure. The crystal has partly filled levels in rev-vdW-DF2, so its electronic state is unsure. A second DFT program, our DFT code, repeated 44 early crystals' static energies on the same structures. It differed by a mean 1.5% in r²SCAN+rVV10, but was always lower in rev-vdW-DF2: by 4 to 7% for compounds with carbon, and by up to 18% for halides.", "rev-vdW-DF2": 383.0, "r²SCAN-D4": 312.0, "r²SCAN+rVV10": 372.0, "PBE0-D4": 323.0}, {"member": "Mo2Cl10 in P-1, COD 2101942", "note": "One k-point may be too few for the crystal's vibrations (its gap is 0.0 eV, and their cell has forces of up to 0.07 eV/Å), so the entropy and its lowest modes are less sure. The crystal has partly filled levels in rev-vdW-DF2, so its electronic state is unsure. A second DFT program, our DFT code, repeated 44 early crystals' static energies on the same structures. It differed by a mean 1.5% in r²SCAN+rVV10, but was always lower in rev-vdW-DF2: by 4 to 7% for compounds with carbon, and by up to 18% for halides.", "rev-vdW-DF2": 384.0, "r²SCAN-D4": 311.0, "r²SCAN+rVV10": 371.0, "PBE0-D4": 320.0}, {"member": "Mo2Cl10 in P2_1/c, COD 2101944", "note": "One k-point may be too few for the crystal's vibrations (its gap is 0.0 eV, and their cell has forces of up to 0.06 eV/Å), so the entropy and its lowest modes are less sure. The crystal has partly filled levels in rev-vdW-DF2, so its electronic state is unsure. A second DFT program, our DFT code, repeated 44 early crystals' static energies on the same structures. It differed by a mean 1.5% in r²SCAN+rVV10, but was always lower in rev-vdW-DF2: by 4 to 7% for compounds with carbon, and by up to 18% for halides.", "rev-vdW-DF2": 389.0, "r²SCAN-D4": 315.0, "r²SCAN+rVV10": 376.0, "PBE0-D4": 327.0}, {"member": "Mo2Cl10 in Pnma, COD 2101943", "note": "One k-point may be too few for the crystal's vibrations (its gap is 0.0 eV, and their cell has forces of up to 0.04 eV/Å), so the entropy and its lowest modes are less sure. The crystal has partly filled levels in rev-vdW-DF2, so its electronic state is unsure. A second DFT program, our DFT code, repeated 44 early crystals' static energies on the same structures. It differed by a mean 1.5% in r²SCAN+rVV10, but was always lower in rev-vdW-DF2: by 4 to 7% for compounds with carbon, and by up to 18% for halides.", "rev-vdW-DF2": 384.0, "r²SCAN-D4": 315.0, "r²SCAN+rVV10": 376.0, "PBE0-D4": 326.0}], "agreement": {"margin": 5.0, "all methods": {"on_each_member's_sign": {"agree": 4, "disagree": 0}, "on_each_pair's_order": {"agree": 0, "disagree": 0, "too_close_to_tell": 6}}, "r²SCAN-D4 against rev-vdW-DF2": {"on_each_member's_sign": {"agree": 4, "disagree": 0}, "on_each_pair's_order": {"agree": 0, "disagree": 0, "too_close_to_tell": 6}, "mean_difference": -71.8, "mean_absolute_difference_as_percent_of_the_mean_size": 18.6, "mean_absolute_difference_in_changes_between_members_as_percent_of_their_mean_size": null}, "r²SCAN+rVV10 against rev-vdW-DF2": {"on_each_member's_sign": {"agree": 4, "disagree": 0}, "on_each_pair's_order": {"agree": 0, "disagree": 0, "too_close_to_tell": 6}, "mean_difference": -11.2, "mean_absolute_difference_as_percent_of_the_mean_size": 2.9, "mean_absolute_difference_in_changes_between_members_as_percent_of_their_mean_size": null}, "PBE0-D4 against rev-vdW-DF2": {"on_each_member's_sign": {"agree": 4, "disagree": 0}, "on_each_pair's_order": {"agree": 0, "disagree": 0, "too_close_to_tell": 6}, "mean_difference": -61.0, "mean_absolute_difference_as_percent_of_the_mean_size": 15.8, "mean_absolute_difference_in_changes_between_members_as_percent_of_their_mean_size": null}}}]}